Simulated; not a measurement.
{"title": "NF₃ breaking its N–F bond, on bare Ru(0001)", "sort": "an etchant's dissociation", "process": "chemical etching, by neutral molecules or atoms in a vacuum, with no ions, light or solvent", "equation": "the surface + NF₃(g) → F (on 2 Ru) + 2 F (each on 3 Ru) + N (on 1 Ru)", "notation": "A star marks an atom that is bound to the rest of the solid, a dot a dangling bond, and (g) one molecule or atom in the gas.", "surface": "bare Ru(0001).", "molecules": ["NF₃, nitrogen trifluoride"], "series": [{"series": "A molecule breaks one of its bonds on a bare surface (the surface: bare Ru(0001))", "what_changes": "the etchant", "here": "NF₃"}, {"series": "A molecule breaks one of its bonds on a bare surface (the etchant: NF₃)", "what_changes": "the surface and its site", "here": "bare Ru(0001)"}], "method": {"slab": "The slab was cut from the bulk crystal, with 4 atomic layers. The lowest 2 are held at the bulk's places. For this record DFT relaxed all but the 32 held atoms of the slab's 64 (Ru₆₄), in a periodic cell of 10.79 by 10.79 Å at 120° (1.01 nm²) that is 25 Å high.", "dft": "Plane-wave PAW DFT, with a cutoff of 570 eV (around which the plane waves fade out), a 3×3 mesh of k-points shifted from Γ by 0.5 and 0.5 of a step, Gaussian smearing of 0.2 eV and a dipole correction. Each gas is one molecule in a box, at the same cutoff. Structures were converged on r²SCAN+rVV10's own forces, to 0.03 eV/Å unless a doubt says otherwise, by our optimiser, in which a learned potential only chooses the next point. Each energy is then a single point with a search for lower electronic states, magnetic ones included. The values in rev-vdW-DF2 and RPBE are such single points on r²SCAN+rVV10's structures, and not those methods' own minima or saddles. RPBE has no dispersion term, so can put a state that dispersion binds, as it does a large adsorbed molecule, far too high.", "search": "Paths were searched with the potential PET-MAD (PET-MAD-S 1.6, learned from r²SCAN without spin), with D3(BJ) added. From 2 choices of reacting atoms it relaxed 137 poses with the bonds half made, tried to climb from 20 of them to saddles, and drove the bonds from 10 other starts, and found 15 paths, repeats included. The choices were of these sorts: with only F drawn to Ru; with F drawn to Ru and N to Ru. 2 of the lowest paths were then tried in DFT. The record gives one that runs downhill from the gas if there is one, and otherwise the lowest, preferring those without side reactions. Each saddle has a negative curvature in DFT, and was followed down on both sides. A lower path, or another reaction altogether, may exist. Any barrier between the gas and the path's start wasn't searched for in DFT. Beside those counts, a second search from 40 new starts, with another learned potential, offered DFT no further path. The lowest product was sought from poses of the whole gas, and then by 952 relaxations in another learned potential, with the fragments set down at random sites or as in like cases' products. DFT relaxed 12 of the forms that those searches gave. The times that are listed leave out those searches' runs on the potentials.", "zero_point_terms": "They are harmonic, from the vibrations of 5 atoms at and around the reacting bonds, with all the others held.", "warnings": "The optimiser's points go through the program's interface for dynamics, which can warn of a trajectory's energy whenever the search jumps to an unrelated structure. A real change of electronic state at a given structure shows against its single point, and is then listed as a doubt."}, "known_errors": ["This sort of step hasn't been checked against measurements. Where 17 saddles from the same search were set against experiments, mostly for small molecules on silicon and metals, r²SCAN+rVV10's energy from the gas was off by 0.38 eV on average (70% of their mean size), and too low in 16. In a related check of 14 measured bonds of H, O, Cl and I atoms to metals, r²SCAN+rVV10 overbound by a mean 12% (28% in the four with a halogen), where RPBE erred by 5%.", "In a random 44 steps with a whole barrier, a harder search from another seed moved that by a mean 0.04 eV (3%), and lowered no highest saddle by over 0.05 eV, but in two it found only a barrier 0.3 or 0.5 eV (5 or 48%) higher. Of eight with a partial or stray path, it lowered one by 1.05 eV (75% of those barriers' mean). Of 11 with no barrier, it gave a saddle in one. ", "Energies are electronic ones, extrapolated to no smearing, with no zero-point, thermal or entropy terms and no spin–orbit coupling. They hold for this slab and coverage, and the slab's size wasn't varied for this case."], "doubts": ["Some of these results are doubtful; see the notes after them."], "reacting_bonds": {"mechanism_searched": "One N–F bond parts. The halves were drawn towards open atoms of the surface, but are free to end anywhere, or to part further.", "site_and_mechanism": "with only F drawn to Ru", "bonds_to_break": ["F66–N65"], "pairs_that_the_search_drew_together": ["Ru49–F66"]}, "outcome": "One saddle was found on the path. The lowest product found with the same fragments as the path's end is 3 F (each on 3 Ru) + N (on 3 Ru). The lowest product found with just one bond parted gives -2.90 eV in r²SCAN+rVV10, but has a poor site or pose, and from a better one its fragments parted further as DFT relaxed them. DFT also met a product that has parted less than the one given, 2 F + NF, for a reaction energy of -6.47 eV in r²SCAN+rVV10.", "values": [{"quantity": "barrier", "definition": "The energy of the saddle less that of the path's start.", "eV": {"r²SCAN+rVV10": 0.01, "rev-vdW-DF2": -0.02, "RPBE": -0.01}, "agreement": "The slab's 2 methods with dispersion lie on both sides of zero, and span 0.03 eV.", "zero_point_term_to_add_eV": {"r²SCAN+rVV10": -0.02}}, {"quantity": "saddle's energy from the gas", "definition": "The energy of the saddle less that of the reactants apart. It's negative where the saddle lies below the gas's level.", "eV": {"r²SCAN+rVV10": -0.62, "rev-vdW-DF2": -0.48, "RPBE": 0.24}, "agreement": "The slab's 2 methods with dispersion agree on the sign, and span 0.14 eV, or 23% of r²SCAN+rVV10's value. RPBE, without dispersion, has the opposite sign to r²SCAN+rVV10.", "zero_point_term_to_add_eV": {"r²SCAN+rVV10": -0.04}}, {"quantity": "reverse barrier", "definition": "The energy of the saddle less that of the path's end.", "eV": {"r²SCAN+rVV10": 6.74, "rev-vdW-DF2": 6.16, "RPBE": 5.9}, "agreement": "The slab's 2 methods with dispersion span 0.58 eV, or 9% of r²SCAN+rVV10's value.", "zero_point_term_to_add_eV": {"r²SCAN+rVV10": 0.02}}, {"quantity": "largest rise", "definition": "Each method's own largest rise from one state to a later one, between the reactants and the products, among the states that it calculated. In r²SCAN+rVV10 it's from the path's start to the saddle.", "eV": {"r²SCAN+rVV10": 0.01, "rev-vdW-DF2": 0.0, "RPBE": 0.25}, "agreement": "The slab's 2 methods with dispersion span 0.01 eV.", "zero_point_term_to_add_eV": {"r²SCAN+rVV10": -0.02}}, {"quantity": "adsorption energy", "definition": "The energy of the path's start less that of the reactants apart. It's negative where the gas binds, before it reacts. Only places near the reacting sites were searched.", "eV": {"r²SCAN+rVV10": -0.63, "rev-vdW-DF2": -0.46, "RPBE": 0.25}, "agreement": "The slab's 2 methods with dispersion agree on the sign, and span 0.17 eV, or 27% of r²SCAN+rVV10's value. RPBE, without dispersion, has the opposite sign to r²SCAN+rVV10.", "zero_point_term_to_add_eV": {"r²SCAN+rVV10": -0.02}}, {"quantity": "reaction energy", "definition": "The energy of the path's end less that of the reactants apart. It's negative where the step releases energy. The product is the minimum in which this path ends, and may not be the lowest.", "eV": {"r²SCAN+rVV10": -7.36, "rev-vdW-DF2": -6.64, "RPBE": -5.66}, "agreement": "The slab's 2 methods with dispersion agree on the sign, and span 0.72 eV, or 10% of r²SCAN+rVV10's value. RPBE, without dispersion, has the same sign as r²SCAN+rVV10.", "zero_point_term_to_add_eV": {"r²SCAN+rVV10": -0.07}}, {"quantity": "reaction energy to the lowest product found", "definition": "The energy of splitting into the same fragments, to the lowest product of a separate search over sites and conformers, which a learned potential proposed and DFT relaxed. No path to that product was calculated. This case's series take this value. In it N65 is bonded to Ru60, Ru55 and Ru59; F66 is bonded to Ru49, Ru54 and Ru50; F67 is bonded to Ru52, Ru64 and Ru63; F68 is bonded to Ru53, Ru56 and Ru57.", "eV": {"r²SCAN+rVV10": -9.26, "rev-vdW-DF2": -8.44, "RPBE": -7.18}, "agreement": "The slab's 2 methods with dispersion agree on the sign, and span 0.82 eV, or 9% of r²SCAN+rVV10's value. RPBE, without dispersion, has the same sign as r²SCAN+rVV10."}], "rate_constants": {"about": "log₁₀ of rates in s⁻¹ over one saddle at one site, by harmonic transition-state theory. Each takes its method's energies, and r²SCAN+rVV10's quantum vibrations of the atoms that the zero-point terms cover, with those under 50 cm⁻¹ raised to that. The spread is that of the methods with dispersion. It isn't the whole error, since tunnelling, other paths, anharmonic motion and the other atoms' entropy are left out. None is given where a barrier is too low for the theory, or from a molecule that the method binds by under 3kT. They haven't been checked against measurements, and aren't rates of growth or etching.", "tables": [{"of": "Backwards from the path's end over the saddle.", "rates": [{"celsius": 25, "log10_per_second": {"r²SCAN+rVV10": -102.1, "rev-vdW-DF2": -92.2, "RPBE": -87.8}, "spread_in_decades": 9.9}, {"celsius": 250, "log10_per_second": {"r²SCAN+rVV10": -52.9, "rev-vdW-DF2": -47.3, "RPBE": -44.8}, "spread_in_decades": 5.6}, {"celsius": 600, "log10_per_second": {"r²SCAN+rVV10": -26.9, "rev-vdW-DF2": -23.5, "RPBE": -22.0}, "spread_in_decades": 3.4}]}]}, "states": {"about": "All of these are r²SCAN+rVV10's, unless a key names another method. An atom's number is its place in the cell, and a bonded neighbour is any atom within about 1.3 times the sum of the covalent radii, which at a saddle can be a mere contact. Energies count from the surface before the step, with any arriving gas far away. An imaginary wavenumber is from DFT's curvature along a direction that the optimiser's model gave, so its size is a lower limit. Where a molecule has no bound empty level, its LUMO is a state of its box. A d band's centre is taken from 10 eV below the Fermi level to 5 eV above. The dipole is the whole cell's, and is positive where its positive end is on top.", "in_order": [{"state": "the surface before the step", "is": "a minimum", "bonded_neighbours_Å": {"Ru49": "9 Ru at 2.57 to 2.70"}, "bader_charges_e": {"Ru49": -0.06}, "work_function_eV": 5.15, "d_band_centres_from_the_fermi_level_eV": {"Ru49": -1.65}, "dipole_e_Å": 0.02}, {"state": "the arriving gas", "is": "a molecule of NF₃", "lengths_Å": {"F66–N65": 1.38}, "bonded_neighbours_Å": {"N65": "F67 1.38, F68 1.38, F66 1.38", "F66": "N65 1.38"}, "bader_charges_e": {"N65": 0.88, "F66": -0.29}, "homo_lumo_gap_eV": {"r²SCAN+rVV10": 8.08}}, {"state": "the path's start", "is": "a minimum", "energy_eV": -0.63, "lengths_Å": {"F66–N65": 1.42, "Ru49–F66": 3.2}, "bonded_neighbours_Å": {"Ru49": "9 Ru at 2.55 to 2.73", "N65": "F67 1.41, F68 1.41, F66 1.42, Ru53 2.04", "F66": "N65 1.42"}, "bader_charges_e": {"Ru49": -0.03, "N65": 0.66, "F66": -0.3, "sum over the atoms from the gas": -0.23}, "work_function_eV": 5.04, "dipole_e_Å": 0.08, "other_bonds_since_the_reactants": "Ru53–N65 formed"}, {"state": "the saddle", "is": "a saddle", "energy_eV": -0.62, "lengths_Å": {"F66–N65": 1.5, "Ru49–F66": 2.95}, "imaginary_wavenumber_per_cm": 173, "bonded_neighbours_Å": {"Ru49": "9 Ru at 2.55 to 2.73", "N65": "F67 1.40, F68 1.40, F66 1.50, Ru53 1.99", "F66": "N65 1.50"}, "bader_charges_e": {"Ru49": 0.0, "N65": 0.6, "F66": -0.33, "sum over the atoms from the gas": -0.3}, "work_function_eV": 5.14, "dipole_e_Å": 0.02, "other_bonds_since_the_reactants": "Ru53–N65 formed"}, {"state": "the path's end", "is": "a minimum", "energy_eV": -7.36, "lengths_Å": {"F66–N65": 4.69, "Ru49–F66": 2.77}, "bonded_neighbours_Å": {"Ru49": "F68 2.31, 9 Ru at 2.55 to 2.78", "N65": "Ru53 1.62", "F66": "Ru61 2.14, Ru64 2.15"}, "bader_charges_e": {"Ru49": 0.2, "N65": -0.48, "F66": -0.66, "sum over the atoms from the gas": -2.45}, "work_function_eV": 5.75, "dipole_e_Å": -0.34, "other_bonds_since_the_reactants": "Ru49–F68, Ru50–F68, Ru51–F67, Ru52–F67, Ru53–N65, Ru54–F68, Ru56–F67, Ru61–F66 and 1 more formed, and N65–F67 and N65–F68 parted"}]}, "structures": {"about": "Positions in Å of the reacting groups and the atoms that hold them, with the vacuum along +z. The minima and saddles are r²SCAN+rVV10's. The slab is periodic in its plane, so two bonded atoms may be printed a cell apart.", "the path's start": "Ru49 1.32 0.79 12.30; Ru50 0.00 3.12 12.30; Ru51 4.04 -3.89 12.30; Ru52 2.69 -1.58 12.30; Ru53 4.04 0.78 12.42; Ru54 2.68 3.14 12.30; Ru56 5.40 -1.58 12.30; Ru61 -1.35 0.78 12.30; Ru64 0.00 -1.55 12.30; N65 4.01 0.79 14.46; F66 2.80 0.44 15.11; F67 4.90 -0.08 15.14; F68 4.30 2.00 15.12", "the saddle": "Ru49 1.32 0.79 12.30; Ru50 0.00 3.12 12.30; Ru51 4.04 -3.89 12.30; Ru52 2.69 -1.59 12.29; Ru53 4.04 0.78 12.43; Ru54 2.68 3.14 12.29; Ru56 5.40 -1.58 12.30; Ru61 -1.36 0.77 12.30; Ru64 0.00 -1.56 12.30; N65 3.93 0.77 14.41; F66 2.55 0.66 14.98; F67 4.53 -0.26 15.15; F68 4.37 1.88 15.15", "the path's end": "Ru49 1.36 0.82 12.27; Ru50 0.04 3.10 12.30; Ru51 4.04 -3.87 12.30; Ru52 2.73 -1.59 12.30; Ru53 4.07 0.79 12.71; Ru54 2.68 3.13 12.31; Ru56 5.38 -1.58 12.30; Ru61 -1.35 0.73 12.31; Ru64 -0.04 -1.53 12.32; N65 4.05 0.76 14.33; F66 -0.51 -0.27 14.00; F67 4.03 -2.39 13.93; F68 1.29 2.41 13.93"}, "notes_on_the_results": {"doubts": ["By the path's end, N65–F67 and N65–F68 parted too. The search didn't ask for that, and the energies include it."]}, "run_times": ["search for the step's paths with the learned potential PET-MAD and D3(BJ) (68 atoms): 638 s on 16 vCPUs (Intel Xeon).", "starts for a second search with the learned potential PET-MAD and D3(BJ) (68 atoms): 299 s on 8 vCPUs (AMD EPYC).", "searches for saddles and their ends with a learned potential, and not DFT (68 atoms): 47 s on one shared H100.", "r²SCAN+rVV10 relaxation, with the learned potential PET-MAD choosing the steps, 15 runs (64 to 68 atoms): 163 to 3,055 s each on 16 vCPUs (AMD EPYC, AMD EPYC 9755, Intel Xeon 6975P-C).", "r²SCAN+rVV10 single point, with a search for lower electronic states, 18 runs (64 to 68 atoms): 611 to 1,822 s each on 16 vCPUs (AMD EPYC, AMD EPYC 9755, Intel Xeon, Intel Xeon 6975P-C).", "r²SCAN+rVV10 relaxation of a molecule in the DFT code, with the learned potential PET-MAD choosing the steps (4 atoms): 17 s on 8 vCPUs (AMD EPYC).", "r²SCAN+rVV10 single point of a molecule in the DFT code, with a search for lower electronic states (4 atoms): 14 s on 8 vCPUs (AMD EPYC).", "r²SCAN+rVV10 search for saddles and their ends in the DFT code, with the learned potential PET-MAD choosing the steps (68 atoms): 2,840 s on 16 vCPUs (AMD EPYC).", "rev-vdW-DF2 single point, with a search for lower electronic states, 2 runs (64 to 68 atoms): 242 to 644 s each on 16 vCPUs (AMD EPYC, AMD EPYC 9755).", "RPBE single point, with a search for lower electronic states, 2 runs (64 to 68 atoms): 275 to 710 s each on 16 vCPUs (AMD EPYC, AMD EPYC 9755).", "rev-vdW-DF2 single point of a molecule in the DFT code, with a search for lower electronic states (4 atoms): 11 s on 8 vCPUs (AMD EPYC).", "RPBE single point of a molecule in the DFT code, with a search for lower electronic states (4 atoms): 6 s on 8 vCPUs (AMD EPYC).", "rev-vdW-DF2 single points on 3 structures in the DFT code, with a search for lower electronic states (68 atoms): 981 s on 16 vCPUs (AMD EPYC).", "RPBE single points on 3 structures in the DFT code, with a search for lower electronic states (68 atoms): 1,161 s on 16 vCPUs (Intel Xeon).", "r²SCAN+rVV10 force constants by finite differences in the DFT code, 4 runs (64 to 68 atoms): 278 to 1,563 s each on 16 vCPUs (AMD EPYC, Intel Xeon).", "r²SCAN+rVV10 force constants by finite differences in the DFT code (4 atoms): 47 s on 8 vCPUs (AMD EPYC)."]}